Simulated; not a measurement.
{"formula": "MnPSe3", "space_group": "R-3", "property": "relaxed structure and ground state", "method": {"name": "MS2", "program": "VASP 6.6.1", "in_general": "The crystal is relaxed with density functional theory in VASP, a plane-wave PAW code, using MS2, a meta-GGA functional, with spin. DFT starts from a learned potential's guess (PET-MAD or PET-OMat) where that lies near the starting structure, and from the starting structure too where the guess goes far. A few collinear magnetic orders are tried wherever a moment survives, and the relaxation keeps the starting symmetry unless such an order lowers it. All this is at 0 K, for perfectly ordered crystals, without zero-point energy, spin–orbit coupling, a Hubbard U or long-range dispersion forces. VASP gives the energies, forces and stresses, and our own optimiser moves the atoms and the cell, with the stress corrected for the finite cutoff. In our tests, runs on one structure settled in states up to 0.17 eV per atom apart, and volumes were up to 8% too small."}, "values": {"volume_Å3_per_atom": 24.88, "density_g_per_cm3": 4.31, "formation_energy_eV_per_atom": -0.379, "band_gap_eV": 1.53, "least_direct_gap_eV": 1.59, "magnetic_order": "antiferromagnetic", "net_spin_moment_μB_per_formula_unit": 0.0, "largest_atomic_spin_moment_μB": 4.34}, "structure": {"cell": {"a": 6.358, "c": 21.317}, "sites": [["Mn", "6c", 0, 0, 0.1671], ["P", "6c", 0, 0, 0.4486], ["Se", "18f", -0.0001, 0.3345, 0.2458]], "relaxed_in": "MS2", "starting_structure": "a calculated one from the Materials Project", "before_relaxation": {"space_group": "R-3", "cell": {"a": 6.4, "c": 20.716}, "sites": [["Mn", "6c", 0, 0, 0.1676], ["P", "6c", 0, 0, 0.4464], ["Se", "18f", 0.0017, 0.3378, 0.2488]]}}, "notes_on_the_results": {"notes": ["Relaxed MnPSe₃: space group R-3, 10 atoms in the primitive cell, 24.88 Å³ per atom, 4.31 g/cm³", "Neighbours: Mn has 6 Se at 2.71 Å [MnSe₆ octahedron, angles 85 to 95°]. P has 1 P at 2.19 Å and 3 Se at 2.20 Å. Se has 1 P at 2.20 Å and 2 Mn at 2.71 Å. The shortest Mn–Mn distance is 3.67 Å.", "The strongest bonds, judged by their lengths, form layers, and the shortest contact between those is Se–Se at 4.29 Å.", "Formation energy: −0.379 eV per atom, from antiferromagnetic distorted δ-Mn (space group I4/mmm, not its usual form), black P (space group Cmce; measured enthalpies usually start from red P or else from white P, which lies higher) and trigonal Se (space group P3_121).", "Magnetism: antiferromagnetic, with no net moment. Spins are opposed in all of the Mn–Mn pairs at 3.67 Å. The spins form alternating (101) layers, 1.8 to 3.6 Å apart. The moments within atomic spheres, whose radii are about 0.4 of each atom's shortest bond and so grow with it, are Mn ±4.34 μB.", "This is the lowest state found from eight collinear starts. On the structure relaxed from parallel spins, rougher runs with fewer k-points give the states these energies in meV per Mn, by the share of Mn–Mn pairs that are opposed: all at 3.68 Å and none at 7.14 Å, −53; this order (all at 3.68 Å and all at 7.14 Å), −53; 1/3 at 3.68 Å and all at 7.14 Å, −32; 1/3 at 3.68 Å and none at 7.14 Å, −32; parallel, 0. With each relaxed and with the full k-points, this state lies 54 meV per Mn below parallel spins. The order that is lowest in the list ends 0.3 meV per Mn above this one. The list leaves out further states, from −28 up.", "Band gap (MS2): 1.53 eV, indirect, from a point near k = (0.29, −0.15, 0.37) to a point near k = (0.33, 0.33, 0.14). The least direct gap is 1.59 eV, at a point near k = (0.65, −0.32, 0.59). Here k is in the reciprocal axes of the conventional cell."]}, "run_times": {"this_calculation": ["VASP, MS2 single point, 4 runs (10 atoms, spin-polarised, light settings): from 4.3 min (25 k-points) to 6.7 min (4×4×4 k-mesh) on 4 vCPUs, summing to 21 min.", "VASP, MS2 single point, 7 runs (spin-polarised): from 5.5 min (20 atoms, 25 k-points, light settings) to 14 min (20 atoms, 32 k-points, light settings) on 16 vCPUs, summing to 65 min.", "The learned potential PET-OMat, finite-difference Hessian to precondition DFT's relaxation, 6 runs: from 7 s to 13 s (both of those: 10 atoms) on 4 vCPUs (AMD EPYC), summing to 59 s.", "VASP, MS2 relaxation, 5 runs (spin-polarised): from 11 min (10 atoms, 25 k-points, 4 steps) to 39 min (20 atoms, 16 k-points, 4 steps) on 16 vCPUs, summing to 1.7 h.", "VASP, MS2 relaxation (20 atoms, 49 k-points, spin-polarised, 5 steps): 36 min on 32 vCPUs (AMD EPYC).", "VASP, MS2 single point with band energies (10 atoms, 98 k-points, bands at 158 k-points, spin-polarised): 16 min on 16 vCPUs (AMD EPYC).", "Together these used 70 vCPU-hours."]}}